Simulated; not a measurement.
{"formula": "LiLa2ThS5", "space_group": "Cmc2_1", "property": "electric field gradients and quadrupole couplings", "method": {"name": "r²SCAN", "program": "dft", "known_error": "In our tests on 74 crystals, 83 quadrupole couplings of various elements lay typically 10% from the measured ones, and within 25% four times in five, though small ones can be far off."}, "notes": ["The gradients are for atoms at rest. Vzz is the tensor's principal value of largest size. A coupling is the size of eQVzz/h, for the isotope's tabulated quadrupole moment Q (Stone, IAEA, INDC(NDS)-0833, 2021). A site's number counts its element's sites in the structure's order.", "Spin–orbit coupling is left out, which can move the gradients at and beside Th. In our tests it moved some heavy elements' by next to nothing, and Bi's in Bi₂Se₃ by over half.", "We haven't compared a gradient at Th with measurement, so the known error doesn't cover it."], "caution": "Some of these results are doubtful; see the notes after them.", "structure": {"cell": {"a": 4.052, "b": 16.874, "c": 12.211}, "sites": [["Li", "4a", 0, 0.0076, 0], ["La", "4a", 0, 0.3762, 0.1769], ["La", "4a", 0, 0.3883, 0.7885], ["Th", "4a", 0, 0.3054, 0.4744], ["S", "4a", 0, 0.0008, 0.6943], ["S", "4a", 0, 0.1398, 0.476], ["S", "4a", 0, 0.191, 0.1344], ["S", "4a", 0, 0.2073, 0.8132], ["S", "4a", 0, 0.4585, 0.415]], "relaxed_in": "r²SCAN", "starting_structure": "a calculated one from the Alexandria database"}, "values": {"sites": {"Li": {"Vzz_1e21_V_per_m2": 0.14, "asymmetry": 0.07, "isotope": "7Li", "quadrupole_coupling_size_MHz": 0.133, "highest_NQR_line_MHz": 0.067}, "La1": {"Vzz_1e21_V_per_m2": 6.52, "asymmetry": 0.52, "Vzz_axis": "along c", "isotope": "139La", "quadrupole_coupling_size_MHz": 32.5, "highest_NQR_line_MHz": 6.76}, "La2": {"Vzz_1e21_V_per_m2": -5.09, "asymmetry": 0.89, "Vzz_axis": "at 56° to its shortest bond (to S)", "isotope": "139La", "quadrupole_coupling_size_MHz": 25.4, "highest_NQR_line_MHz": 4.97}, "Th": {"Vzz_1e21_V_per_m2": 9.67, "asymmetry": 0.84, "isotope": "229Th", "quadrupole_coupling_size_MHz": 727, "highest_NQR_line_MHz": 197}, "S1": {"Vzz_1e21_V_per_m2": -3.92, "asymmetry": 0.05, "isotope": "33S", "quadrupole_coupling_size_MHz": 6.58, "highest_NQR_line_MHz": 3.29}, "S2": {"Vzz_1e21_V_per_m2": -3.38, "asymmetry": 0.5, "isotope": "33S", "quadrupole_coupling_size_MHz": 5.67, "highest_NQR_line_MHz": 2.95}, "S3": {"Vzz_1e21_V_per_m2": 1.11, "asymmetry": 0.5, "isotope": "33S", "quadrupole_coupling_size_MHz": 1.87, "highest_NQR_line_MHz": 0.971}, "S4": {"Vzz_1e21_V_per_m2": -1.8, "asymmetry": 0.24, "isotope": "33S", "quadrupole_coupling_size_MHz": 3.03, "highest_NQR_line_MHz": 1.53}, "S5": {"Vzz_1e21_V_per_m2": 3.1, "asymmetry": 0.4, "isotope": "33S", "quadrupole_coupling_size_MHz": 5.2, "highest_NQR_line_MHz": 2.67}}}, "ground_state": {"method": "r²SCAN", "program": "dft", "energy_above_hull_meV_per_atom": 60, "magnetic_order": "none"}, "notes_on_the_results": {"notes": ["At Li, Th, S1, S2, S3, S4 and S5, a coarser mesh of k-points may change the gradient by up to a quarter, or by 0.04 × 10²¹ V/m² where it is small.", "Where the asymmetry is near 1, Vzz's sign and axis say little."]}, "run_times": {"this_property": ["r²SCAN single point with electric field gradients, 2 runs (18 atoms): 41 s (192 k-points) and 66 s (540 k-points) on 16 vCPUs (Intel Xeon)."]}}